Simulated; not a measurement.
{"formula": "Ti4NbCo", "space_group": "C2/m", "property": "electric field gradients and quadrupole couplings", "method": {"name": "r²SCAN", "program": "dft", "known_error": "In our tests on 74 crystals, none a known magnet or with a U, 83 quadrupole couplings lay typically 10% from the measured ones, but small ones can be far off, and in four salts with nearly degenerate d orbitals Fe's Mössbauer splittings were mostly 1.6 to 3 times too large."}, "notes": ["The gradients are for atoms at rest. Vzz is the tensor's principal value of largest size. A coupling is the size of eQVzz/h, for the isotope's tabulated quadrupole moment Q (Stone, IAEA, INDC(NDS)-0833, 2021). A site's number counts its element's sites in the structure's order.", "The gradients are those of the magnetic state, whose order, uneven filling of the orbitals or slight distortion can give a site a gradient or an asymmetry that the structure's symmetry forbids. Where it makes a site's atoms differ, the largest is given. An NQR line leaves out the hyperfine field of that order, which would split it.", "The remaining notes are on the crystal's structure and ground state.", "r²SCAN puts the magnetic metals Cr, Fe and Co too low in energy beside many of their compounds, so one that has been made can seem unstable, most of all where that element is among its competing phases.", "r²SCAN can give a metal moments that are too large, or that the real one lacks, and can choose the wrong order."], "caution": "Some of these results are doubtful; see the notes after them.", "structure": {"cell": {"a": 9.483, "b": 4.365, "c": 5.623, "beta": 124.59}, "sites": [["Ti", "4i", 0.3098, 0, 0.6722], ["Ti", "4i", 0.3482, 0, 0.1943], ["Nb", "2a", 0, 0, 0], ["Co", "2c", 0, 0, 0.5]], "relaxed_in": "r²SCAN", "starting_structure": "a calculated one from the Alexandria database"}, "values": {"sites": {"Ti1": {"Vzz_1e21_V_per_m2": -1.32, "asymmetry": 0.74, "isotope": "49Ti", "quadrupole_coupling_size_MHz": 7.86, "highest_NQR_line_MHz": 1.59}, "Ti2": {"Vzz_1e21_V_per_m2": 1.38, "asymmetry": 0.16, "isotope": "49Ti", "quadrupole_coupling_size_MHz": 8.24, "highest_NQR_line_MHz": 1.76}, "Nb": {"Vzz_1e21_V_per_m2": 4.4, "asymmetry": 0.15, "Vzz_axis": "along b", "isotope": "93Nb", "quadrupole_coupling_size_MHz": 34.1, "highest_NQR_line_MHz": 5.67}, "Co": {"Vzz_1e21_V_per_m2": 1.85, "asymmetry": 0.71, "isotope": "59Co", "quadrupole_coupling_size_MHz": 18.8, "highest_NQR_line_MHz": 3.81}}}, "ground_state": {"method": "r²SCAN", "program": "dft", "energy_above_hull_meV_per_atom": 92, "magnetic_order": "ferromagnetic", "kind_of_order_is_decided_in_this_method": false}, "notes_on_the_results": {"notes": ["By Löwdin's projections, Nb's d orbitals hold 4.63 electrons, and dxy + dx²−y² − (dxz + dyz)/2 − dz² is −0.13, with z along the axis of Vzz. These counts move charge from anions to cations, so they compare only between sites with like neighbours, and to about 0.03 electron. A positive imbalance makes Vzz more positive, but uneven p orbitals, which aren't counted, often outweigh it.", "At Ti1, Ti2 and Co, a coarser mesh of k-points may change the gradient by up to a quarter, or by 0.04 × 10²¹ V/m² where it is small.", "The remaining notes are on the crystal's structure and ground state.", "The magnetic order is undecided, since the lowest states are too close to rank with confidence."]}, "run_times": {"this_property": ["r²SCAN single point with electric field gradients, 2 runs (6 atoms, spin-polarised): 2.4 min (2,025 k-points) and 3.8 min (4,356 k-points) on 16 vCPUs (Intel Xeon).", "r²SCAN single point (6 atoms, 1,152 k-points, spin-polarised): 1.9 min on 16 vCPUs (Intel Xeon).", "Together these used 2.1 vCPU-hours."]}}